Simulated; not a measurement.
{"material": "A free film of monoclinic (P2₁/c) ZrO2 with (100) faces, 6 layers of cations thick, at its crystal's own lattice, bare", "series": ["A free film of ZrO2, about 1.5 nm thick, at its crystal's own lattice, bare. What changes is the phase and its face.", "A free film of ZrO2 with faces that come from the fluorite cube's {100}, 6 layers of cations thick, at its crystal's own lattice, bare. What changes is the phase and its face.", "A free film of a compound in the phase monoclinic (P2₁/c) with (100) faces, 6 layers of cations thick, at its crystal's own lattice, bare. What changes is the compound.", "A free film of monoclinic (P2₁/c) ZrO2 with (100) faces, at its crystal's own lattice, bare. What changes is the thickness.", "A free film of monoclinic (P2₁/c) ZrO2 with (100) faces, 6 layers of cations thick, bare. What changes is the strain.", "A free film of monoclinic (P2₁/c) ZrO2 with (100) faces, 6 layers of cations thick, at its crystal's own lattice, with both faces ended alike. What changes is the ending.", "A free film of monoclinic (P2₁/c) ZrO2 with (100) faces, 6 layers of cations thick, at its crystal's own lattice, bare. What changes is the cell, in which a larger one allows more reconstructions."], "method": "Plane-wave PAW DFT in VASP 6.6.1, with static nuclei and a 600 eV cutoff, on a neutral periodic film of Zr12O24 with 14 Å of vacuum and a dipole correction. It was cut from the crystal's r²SCAN+rVV10 structure (indexed on a cell of 5.130, 5.234 and 5.291 Å at 90.0°, 99.1° and 90.0°), with a face of 5.234 × 5.291 Å at 90.0°. Energies are on a 2×2 k-mesh that is shifted off Γ. Levels are on a 2×2 one with Γ, which can miss a band's edge, and so are HSE06's energies, as differences from r²SCAN+rVV10's. One-shot HSE06 is HSE06's energy and levels on r²SCAN+rVV10's orbitals, without self-consistency. There is no vibrational energy, substrate or electrode. The learned potential PET-MAD, with an electrostatic term of ours, relaxed 154 arrangements of a face on 1 cut between the layers of cations, with the inside held, and then 22 whole films. It also relaxed 4 starts made from the forms that like films take at another thickness or strain, in a smaller cell or in a like compound. With steps from PET-MAD, r²SCAN+rVV10 relaxed 2 structures, and this is the lowest that keeps the phase. The others ended +0.00 eV from it. No larger cell was searched, and no other phase unless this film or a like one fell into it. Every atom was free, with no symmetry. The other functionals' values are single points on that structure and on its crystal's. By our own marks, a film keeps its phase if at most a twentieth of its middle layers' bonds break, as few are new, and as vectors they lie within 0.42 Å of the crystal's on average. A bond that moves by over 1.2 Å counts as broken.", "known_errors": ["r²SCAN+rVV10's bare surface energies, as means over Wulff shapes, against 17 measured on oxides, nearly all by calorimetry on powders: 28% off on average (our mark is 25%), and 7 are too large in size; the changes between them are 79% off (mark 50%), and 37 of 49 go the right way. This missed our marks. The measurements disagree too: monoclinic ZrO2 has 3.45 J/m² by its heat of solution (Radha et al., 2009), and 1.93 by that of adsorbing water (Drazin and Castro, 2015).", "r²SCAN+rVV10's shifts of the outer atoms, against 18 from diffraction on TiO2, Al2O3, MgO and ZnO: 64% off on average (our mark is 40%), and 12 are too large in size; 16 of 18 have the right sign. This missed our marks.", "The crystals' ionisation energies in HSE06, one-shot or self-consistent, against 9 from photoemission on oxides and GaN: 7% off on average (our mark is 10%), and 3 are too large in size; the changes between them are 71% off (mark 50%), and 24 of 27 go the right way. This missed our marks.", "A search with twice the effort, from another seed, found a lower form, by over 0.02 J/m², in 0 of 40 bare films that keep their phase. The largest gain was 0.00 J/m², or 0% of their mean surface energy.", "The records give the forms so found, but a film with no such start may have missed as much.", "In PBEsol, Quantum ESPRESSO's energies for each area differ from VASP's by 1.1% on average, in 82 of our bare films.", "On average over the 319 of our bare ZrO2 films that had both, one-shot HSE06 differs from self-consistent HSE06 by 0.2% in the energy for each area, +0.05 eV (+0.6%) in the ionisation energy and +0.12 eV (+2.4%) in the gap."], "thickness_at_the_crystal's_density_nm": 1.52, "r²SCAN+rVV10_phase": "Of the 40 bonds that its middle has as cut, it has broken 0, and it has made 0 new. As vectors they lie 0.03 Å from the crystal's. The coordination there is 6.7. So it keeps its phase.", "energies": {"about": "The film's energy over that of its crystal, for the area of its two faces, so it's their mean.", "surface_energy_J_per_m2": {"r²SCAN+rVV10": 1.951, "r²SCAN": 1.731, "PBEsol": 1.597, "LDA": 1.818, "one-shot HSE06": 1.627, "HSE06": 1.624, "spread_as_percent_of_the_main_value": 18}, "the_compound's_usual_phase": "monoclinic (P2₁/c)", "the_film's_energy_over_that_phase's_crystal_meV_per_cation": {"r²SCAN+rVV10": 562.1, "r²SCAN": 498.7, "PBEsol": 460.1, "LDA": 523.7, "one-shot HSE06": 468.5, "HSE06": 468.0}}, "r²SCAN+rVV10_stress": {"about": "The film's stress beyond its crystal's, as the mean of its two faces. It's positive where a face would shrink, and x is along the cell's first axis.", "surface_stress_N_per_m": {"xx": 0.71, "yy": -0.63, "xy": 0.0}}, "levels_eV": {"the_top's_vacuum_over_the_bottom's": {"r²SCAN+rVV10": 0.0, "r²SCAN": 0.0, "PBEsol": 0.0, "LDA": 0.0, "HSE06": 0.0}, "about_the_edges": "Against the vacuum beside each face. The film's own edges are its last filled and first empty levels, wherever in the film they lie. The crystal's edges are those of the bulk, placed by the mean potential at the middle layers' cations, so they leave out surface states and confinement.", "the_film's_own_edges": {"r²SCAN+rVV10": {"top": {"ionisation_energy": 7.53, "electron_affinity": 3.59}, "bottom": {"ionisation_energy": 7.53, "electron_affinity": 3.59}, "gap": 3.94}, "one-shot HSE06": {"top": {"ionisation_energy": 8.26, "electron_affinity": 3.16}, "bottom": {"ionisation_energy": 8.26, "electron_affinity": 3.16}, "gap": 5.1}, "HSE06": {"top": {"ionisation_energy": 8.25, "electron_affinity": 3.26}, "bottom": {"ionisation_energy": 8.25, "electron_affinity": 3.26}, "gap": 4.99}}, "the_crystal's_edges": {"r²SCAN+rVV10": {"top": {"ionisation_energy": 7.78, "electron_affinity": 3.64}, "bottom": {"ionisation_energy": 7.78, "electron_affinity": 3.64}, "gap": 4.14}, "one-shot HSE06": {"top": {"ionisation_energy": 8.51, "electron_affinity": 3.2}, "bottom": {"ionisation_energy": 8.51, "electron_affinity": 3.2}, "gap": 5.32}, "HSE06": {"top": {"ionisation_energy": 8.52, "electron_affinity": 3.3}, "bottom": {"ionisation_energy": 8.52, "electron_affinity": 3.3}, "gap": 5.22}}}, "r²SCAN+rVV10_structure": {"about": "Coordinations are Hoppe's effective ones, with their weighted bond lengths. An anion's charge is Bader's, with its hydrogens'. A face's anions are those down to 1.2 Å under its outer layer of cations.", "space_group_within_0.05_A": "P2_1/c", "its_cut_leaves_two_like_faces": true, "the_crystal": {"coordination": 6.7, "bond_A": 2.143, "bader_charge_e": 2.67, "anions": ["4 O on 3 cations at 2.10 Å, -1.31 e", "4 O on 4 cations at 2.21 Å, -1.36 e"]}, "layers_of_cations_from_the_top": {"coordination": [5.2, 6.7, 6.7, 6.7, 6.7, 5.2], "bond_A": [2.086, 2.139, 2.144, 2.144, 2.139, 2.086], "bader_charge_e": [2.58, 2.66, 2.67, 2.67, 2.66, 2.58]}, "spacings_between_them_A": [2.215, 2.81, 2.257, 2.81, 2.215], "their_changes_from_the_crystal's_percent": [-2.1, 0.3, -0.3, 0.3, -2.1], "each_face's_anions_and_any_foreign_ones_inside": {"top": ["2 O on 2 cations at 1.98 Å, -1.21 e", "2 O on 4 cations at 2.25 Å, -1.39 e"], "bottom": ["2 O on 2 cations at 1.98 Å, -1.21 e", "2 O on 4 cations at 2.25 Å, -1.39 e"]}, "cell_A": [[5.234, 0.0, 0.0], [0.0, 5.291, 0.0], [0.0, 0.0, 28.4]], "fractional_positions": {"O": "0.8204 0.0656 0.7530; 0.6872 0.5656 0.7530; 0.2417 0.5189 0.6897; 0.2654 0.0190 0.6896; 0.7471 0.9905 0.6659; 0.7598 0.4906 0.6658; 0.1619 0.9112 0.6024; 0.3442 0.4114 0.6023; 0.6593 0.7593 0.5759; 0.8467 0.2594 0.5759; 0.2443 0.6748 0.5094; 0.2616 0.1748 0.5094; 0.7442 0.1508 0.4905; 0.7616 0.6508 0.4905; 0.1591 0.0663 0.4241; 0.3466 0.5664 0.4241; 0.6619 0.9144 0.3976; 0.8442 0.4143 0.3976; 0.2597 0.3349 0.3341; 0.2469 0.8350 0.3341; 0.7652 0.8067 0.3104; 0.7415 0.3067 0.3103; 0.3204 0.7600 0.2470; 0.1867 0.2600 0.2470", "Zr": "0.5736 0.2637 0.7167; 0.9339 0.7637 0.7166; 0.4534 0.7501 0.6387; 0.0532 0.2501 0.6386; 0.9580 0.9188 0.5397; 0.5477 0.4187 0.5397; 0.0477 0.4070 0.4603; 0.4580 0.9070 0.4603; 0.5530 0.5757 0.3613; 0.9532 0.0756 0.3613; 0.4337 0.0621 0.2834; 0.0733 0.5621 0.2833"}}, "run_times": ["a crystal's r²SCAN+rVV10 relaxation in VASP, with steps from PET-MAD (12 atoms): 274 s on 16 vCPUs (AMD EPYC).", "a search of the faces with the learned potential PET-MAD, 2 runs (36 atoms): 123 to 289 s each on 16 vCPUs (AMD EPYC, Intel Xeon).", "a film's r²SCAN+rVV10 relaxation in VASP, with steps from PET-MAD, 2 runs (36 atoms): 450 to 1,826 s each on 16 vCPUs (AMD EPYC, Intel Xeon).", "relaxations with the learned potential PET-MAD (36 atoms): 18 s on 8 vCPUs (AMD EPYC).", "a film's single points in VASP, in r²SCAN+rVV10, r²SCAN, PBEsol and the LDA, with Bader's charges by critic2 (36 atoms): 609 s on 16 vCPUs (AMD EPYC).", "a film's one-shot HSE06 single point in VASP, after one in r²SCAN+rVV10 (36 atoms): 437 s on 16 vCPUs (AMD EPYC).", "a film's HSE06 single point in VASP, after one in r²SCAN+rVV10 (36 atoms): 2,737 s on 32 vCPUs (AMD EPYC).", "a crystal's single points in VASP, in r²SCAN+rVV10, r²SCAN, PBEsol and the LDA, with Bader's charges by critic2 (12 atoms): 187 s on 8 vCPUs (AMD EPYC).", "a crystal's one-shot HSE06 single point in VASP, after one in r²SCAN+rVV10, 2 runs (12 atoms): 177 to 197 s each on 8 vCPUs (AMD EPYC).", "a crystal's HSE06 single point in VASP, after one in r²SCAN+rVV10 (12 atoms): 854 s on 16 vCPUs (AMD EPYC).", "a crystal's single points in VASP, in r²SCAN+rVV10, r²SCAN, PBEsol and the LDA, with Bader's charges by critic2 (12 atoms): 179 s on 16 vCPUs (AMD EPYC).", "a crystal's HSE06 single point in VASP, after one in r²SCAN+rVV10 (12 atoms): 1,148 s on 32 vCPUs (AMD EPYC)."]}